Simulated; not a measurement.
{"formula": "NbNi14Si", "space_group": "P4/mmm", "property": "relaxed structure and formation energy", "method": {"name": "r²SCAN", "program": "dft", "known_error": "On magnetic metals in our tests, it missed measured formation enthalpies by 0.08 eV per atom and volumes by 2% on average. Its competing phases and elements may have used any of our builds. Put on one zero, their energies agreed within 0.13 meV per atom in nine of ten, but about one magnetic run in fifty ended in another state."}, "notes": ["A learned potential took the relaxation's first steps, and DFT finished it. No distortion of lower symmetry was looked for, except any that an order of spins or orbitals brings, so the crystal may be unstable against one.", "The hull is built from a list of measured and predicted phases of these elements, in the same method. Most of those were relaxed by a learned potential and then loosely by DFT, which in a few left the potential's cell as it was.", "In our tests the cohesive energies of 22 transition metals missed by 0.4 eV per atom on average, and a compound carries its elements' errors in proportion.", "The states at the Fermi level are averaged over about 0.1 eV.", "A label such as Ni1 counts that element's sites, in the structure's order.", "The formation energy is relative to bcc Nb, ferromagnetic fcc Ni and diamond Si.", "Our list of phases has no other structure of this formula, so none was compared.", "r²SCAN can give a metal moments that are too large, or that the real one lacks, and can choose the wrong order."], "caution": "Some of these results are doubtful; see the notes after them.", "structure": {"cell": {"a": 4.99, "c": 7.009}, "sites": [["Nb", "1a", 0, 0, 0], ["Ni", "1b", 0, 0, 0.5], ["Ni", "1d", 0.5, 0.5, 0.5], ["Ni", "2e", 0, 0.5, 0.5], ["Ni", "2f", 0, 0.5, 0], ["Ni", "8r", 0.2553, 0.2553, 0.2541], ["Si", "1c", 0.5, 0.5, 0]], "relaxed_in": "r²SCAN", "before_relaxation": {"source": "a calculated one from the Alexandria database", "space_group": "P4/mmm", "cell": {"a": 5.061, "c": 7.035}, "sites": [["Nb", "1a", 0, 0, 0], ["Ni", "1b", 0, 0, 0.5], ["Ni", "1d", 0.5, 0.5, 0.5], ["Ni", "2e", 0, 0.5, 0.5], ["Ni", "2f", 0, 0.5, 0], ["Ni", "8r", 0.2552, 0.2552, 0.2524], ["Si", "1c", 0.5, 0.5, 0]]}}, "values": {"formation_energy_eV_per_atom": -0.122, "energy_above_hull_meV_per_atom": 57, "cohesive_energy_eV_per_atom": 4.89, "band_gap_eV": 0.0, "states_at_fermi_level_per_eV_per_atom": 1.1, "unenhanced_sommerfeld_coefficient_mJ_per_K2_per_mol_of_atoms": 2.59, "density_g_per_cm3": 8.97, "volume_Å3_per_atom": 10.91, "magnetic_order": "antiferromagnetic", "kind_of_order_is_decided_in_this_method": false, "net_moment_μB_per_formula_unit": 0.0, "dimensions_of_bonding": 3, "is_polar": false, "nearest_neighbours_Å": {"Ni–Ni": 2.44, "Ni–Si": 2.48, "Nb–Ni": 2.49}, "neighbours": {"Nb": "12 Ni (4 at 2.49 and 8 at 2.53 Å) [cuboctahedron]", "Ni1 and Ni3": "12 Ni at 2.47 to 2.49 Å [cuboctahedron]", "Ni2": "12 Ni (8 at 2.44 and 4 at 2.49 Å) [cuboctahedron]", "Ni4": "2 Nb at 2.49 Å, 2 Si at 2.49 Å and 8 Ni at 2.51 Å [cuboctahedron]", "Ni5": "10 Ni at 2.44 to 2.55 Å, 1 Si at 2.48 Å and 1 Nb at 2.53 Å [cuboctahedron]", "Si": "12 Ni (8 at 2.48 and 4 at 2.49 Å) [cuboctahedron]"}, "shortest_distances_of_other_pairs_Å": {"Nb–Si": 3.53}, "lowest_mixture_of_other_formulas": [{"formula": "Ni", "share_of_atoms": 0.5}, {"formula": "NbNi3", "space_group": "Pmmn", "share_of_atoms": 0.25, "formation_energy_eV_per_atom": -0.281, "structure_is_from": "the Materials Project"}, {"formula": "Ni3Si", "space_group": "Pm-3m", "share_of_atoms": 0.25, "formation_energy_eV_per_atom": -0.437, "structure_is_from": "the Materials Project"}], "energy_above_that_mixture_meV_per_atom": 57}, "notes_on_the_results": {"notes": ["The relaxed crystal is itself among the listed phases, one from Alexandria.", "The magnetic order is undecided, since the lowest states are too close to rank with confidence."]}, "run_times": {"relaxation_and_ground_state": ["The learned potential PET-OMat, first guess at the structure, which DFT may not use (16 atoms): 10 s on 4 vCPUs (AMD EPYC).", "r²SCAN single point, 7 runs (16 atoms, spin-polarised): from 79 s (64 k-points) to 5.4 min (245 k-points, light settings) on 4 vCPUs (Intel Xeon), summing to 21 min.", "r²SCAN single point, 6 runs (16 atoms, spin-polarised): from 1.8 min to 3.6 min (both of those: 245 k-points, light settings) on 16 vCPUs (Intel Xeon), summing to 16 min.", "r²SCAN relaxation (16 atoms, 216 k-points, spin-polarised, 6 steps): 2.3 min on 16 vCPUs (Intel Xeon).", "r²SCAN single point (16 atoms, 245 k-points, light settings): 24 s on 4 vCPUs (Intel Xeon).", "r²SCAN single point, 3 runs: from 33 s (16 atoms, 1,210 k-points) to 4.7 min (32 atoms, 588 k-points, spin-polarised) on 16 vCPUs (Intel Xeon), summing to 5.8 min.", "r²SCAN single point, with its SCF unconverged, 2 runs (16 atoms, 245 k-points, spin-polarised, light settings): 6.0 to 6.5 min each on 4 vCPUs (Intel Xeon).", "r²SCAN relaxation, 2 runs: 16 s (16 atoms, 216 k-points, 5 steps) and 3.4 min (32 atoms, 588 k-points, spin-polarised, 4 steps) on 16 vCPUs (Intel Xeon).", "r²SCAN single point with band energies (32 atoms, 588 k-points, bands at 85 k-points, spin-polarised): 4.2 min on 16 vCPUs (Intel Xeon).", "Together these used 11 vCPU-hours."]}}